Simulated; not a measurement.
{"film": "amorphous In–Ga–Zn oxide (In:Ga:Zn = 10:1:1)", "defect": "none", "method": "Plane-wave PAW DFT in VASP 6.6.1, with the potentials In_d, Ga_d_GW, Zn, O and H, at 450 eV, in a periodic amorphous cell of about 72 metal atoms, made self-consistent at the one k-point (¼, ¼, ¼). Each run begins with a rough one in PBEsol, which in a charged cell gives a BRMIX warning, as it starts from neutral atoms. Every run is a single point at a structure that r²SCAN relaxed in our DFT code, in a cell that a learned potential had quenched. The O K edge is the absorption of X-rays by one O's 1s electron, in the dipole approximation, as the mean of three polarisations. The cell is made self-consistent, without spin, with a whole 1s electron or half of one taken from that O and from the cell, in the meta-GGA r²SCAN or LAK. With that density held, the empty levels are found at four special k-points. A line's energy is its level, plus the cost in total energy of the whole hole in the same functional, plus one constant for each method, which puts crystalline ZnO's highest peak at 537.6 eV, the median of seven published spectra, which span 1.1 eV. Lines are Gaussians, 1 eV wide at half height, and there are no vibrations or excitations of a second electron. Everything is for 528 to 548 eV. The edge is where the cross-section first reaches 0.25 Mb, the mean energy is weighted by it, and a peak is a maximum that stands out by 3% of the highest. An initial-state shift is the depth of r²SCAN's 1s level with no hole, less the mean in the perfect cell. The O were drawn at random. In, Ga and Zn count as bonded to O within 2.65, 2.35 and 2.5 Å, and to H within 2.45, 2.2 and 2.25, and H to O within 1.3.", "film's_making": "The film is modelled by 7 cubic, periodic and stoichiometric cells of 177 atoms, with no surface and no hydrogen of their own. A learned potential cooled each from a melt, at 30 K/ps from 1,900 to 700 K, at no pressure. Most compositions were cooled more slowly, but those like this one then tend to crystallise. 1 more of this film's cells was dropped for beginning to crystallise. r²SCAN relaxed the cells to zero pressure, though a cube keeps a shear stress of about 1 GPa, and aged them: it put a vacancy (neutral, and +2) or a proton at each O, or a hydride beside each metal atom, relaxed, undid that and relaxed again, and kept any form that was over 0.04 eV lower with no O–O or metal–metal bond. A wider search can still find lower ones. A sputtered or ALD film isn't made so, and its structure may differ.", "known_errors": "At three sites in r²SCAN with a whole hole, a 3×3×3 mesh in place of the four k-points changed the cross-section by 1% on average, and moved the edge and peaks by at most 0.1 eV, though a faint peak can come or go. No larger cell was tried, and no second code has repeated a spectrum.", "lab_check": "Six measured peaks of crystalline β-Ga₂O₃, In₂O₃ and Mg(OH)₂ were compared with our nearest ones. On the scale that we had fixed beforehand, from the highest peaks of ZnO and MgO, r²SCAN's with a whole hole were 1.0 eV off on average, or 30% of the peaks' spacing, which misses our bar of 15%. That matched different peaks of MgO, so after seeing the spectra we set the scale here on ZnO alone. On it the miss is 0.5 eV (15%) with a whole hole in either functional, which is no fresh test. Half a hole does as well on the oxides, but gives no separate first peak in the hydroxide. The heights weren't checked, and we found no measured spectrum of a film like these or of a defect.", "series": "O K edges: perfect cells of amorphous In–Ga–Zn oxide (In:Ga:Zn = 10:1:1)", "cell": {"name": "cell 4", "atoms": "In60 Ga6 Zn6 O105", "side_Å": 13.36, "film's_density_g/cm³": 6.57}, "atoms": [{"O": "atom 83", "neighbours_(and_how_many_O_each_metal_has)": "In at 2.08 Å (6 O), In at 2.12 Å (5 O), In at 2.17 Å (5 O)", "initial-state_shift_in_r²SCAN_eV": -0.46, "cross-section_in_Mb_at_every_0.5_eV_from_528_eV": {"r²SCAN, whole hole": "0.00 0.00 0.00 0.01 0.05 0.13 0.30 0.60 0.94 1.10 0.92 0.57 0.42 0.44 0.50 0.53 0.56 0.58 0.58 0.56 0.53 0.53 0.57 0.59 0.57 0.55 0.50 0.49 0.56 0.52 0.44 0.44 0.47 0.47 0.43 0.37 0.35 0.36 0.35 0.35 0.34"}, "peaks_in_eV_(and_Mb)": {"r²SCAN, whole hole": "532.5 (1.10), 536.7 (0.58), 539.4 (0.59), 542.1 (0.56), 544.2 (0.47)", "r²SCAN, half a hole": "532.7 (1.30), 536.9 (0.74), 540.1 (0.71), 541.8 (0.67)", "LAK, whole hole": "532.4 (1.06), 536.8 (0.55), 539.7 (0.57), 542.1 (0.54), 544.1 (0.48)"}, "edge_eV": {"r²SCAN, whole hole": 530.87, "r²SCAN, half a hole": 530.7, "LAK, whole hole": 530.81}, "mean_energy_eV": {"r²SCAN, whole hole": 538.38, "r²SCAN, half a hole": 538.43, "LAK, whole hole": 538.32}}, {"O": "atom 77", "neighbours_(and_how_many_O_each_metal_has)": "In at 2.04 Å (5 O), In at 2.08 Å (6 O), In at 2.09 Å (5 O)", "initial-state_shift_in_r²SCAN_eV": -0.35, "cross-section_in_Mb_at_every_0.5_eV_from_528_eV": {"r²SCAN, whole hole": "0.00 0.00 0.00 0.00 0.02 0.05 0.13 0.29 0.54 0.79 0.91 0.86 0.69 0.55 0.58 0.56 0.49 0.52 0.53 0.54 0.65 0.71 0.65 0.59 0.58 0.65 0.67 0.57 0.46 0.41 0.40 0.40 0.43 0.43 0.40 0.39 0.40 0.40 0.39 0.38 0.38"}, "peaks_in_eV_(and_Mb)": {"r²SCAN, whole hole": "533.1 (0.91), 535.2 (0.59), 538.4 (0.71), 540.8 (0.68), 544.2 (0.44)", "r²SCAN, half a hole": "533.2 (0.98), 538.3 (0.76), 540.7 (0.81)", "LAK, whole hole": "533.1 (0.87), 538.4 (0.68), 540.9 (0.65), 544.1 (0.43)"}, "edge_eV": {"r²SCAN, whole hole": 531.39, "r²SCAN, half a hole": 531.23, "LAK, whole hole": 531.33}, "mean_energy_eV": {"r²SCAN, whole hole": 538.75, "r²SCAN, half a hole": 538.82, "LAK, whole hole": 538.75}}, {"O": "atom 78", "neighbours_(and_how_many_O_each_metal_has)": "In at 2.17 Å (6 O), In at 2.23 Å (5 O), In at 2.23 Å (5 O), In at 2.27 Å (6 O)", "initial-state_shift_in_r²SCAN_eV": -0.4, "cross-section_in_Mb_at_every_0.5_eV_from_528_eV": {"r²SCAN, whole hole": "0.00 0.00 0.00 0.01 0.03 0.10 0.25 0.46 0.71 0.86 0.84 0.70 0.57 0.55 0.57 0.58 0.58 0.56 0.59 0.68 0.79 0.80 0.72 0.70 0.66 0.59 0.53 0.47 0.44 0.43 0.40 0.37 0.34 0.32 0.34 0.35 0.32 0.31 0.30 0.30 0.30"}, "peaks_in_eV_(and_Mb)": {"r²SCAN, whole hole": "532.6 (0.86), 538.2 (0.81)", "r²SCAN, half a hole": "532.8 (0.91), 539.2 (0.91)", "LAK, whole hole": "532.7 (0.79), 538.2 (0.77)"}, "edge_eV": {"r²SCAN, whole hole": 531.0, "r²SCAN, half a hole": 530.8, "LAK, whole hole": 530.93}, "mean_energy_eV": {"r²SCAN, whole hole": 538.27, "r²SCAN, half a hole": 538.37, "LAK, whole hole": 538.29}}, {"O": "atom 94", "neighbours_(and_how_many_O_each_metal_has)": "Ga at 1.88 Å (4 O), In at 2.05 Å (5 O), Zn at 2.18 Å (5 O), In at 2.22 Å (6 O)", "initial-state_shift_in_r²SCAN_eV": -0.12, "cross-section_in_Mb_at_every_0.5_eV_from_528_eV": {"r²SCAN, whole hole": "0.00 0.00 0.00 0.00 0.00 0.01 0.05 0.11 0.20 0.32 0.44 0.57 0.67 0.76 0.92 1.01 0.99 0.95 0.90 0.92 0.87 0.75 0.67 0.63 0.61 0.62 0.58 0.55 0.53 0.47 0.43 0.40 0.40 0.37 0.32 0.28 0.25 0.22 0.23 0.23 0.23"}, "peaks_in_eV_(and_Mb)": {"r²SCAN, whole hole": "535.5 (1.01)", "r²SCAN, half a hole": "535.4 (0.96), 537.8 (1.12)", "LAK, whole hole": "535.5 (0.98)"}, "edge_eV": {"r²SCAN, whole hole": 532.23, "r²SCAN, half a hole": 532.14, "LAK, whole hole": 532.26}, "mean_energy_eV": {"r²SCAN, whole hole": 538.62, "r²SCAN, half a hole": 538.96, "LAK, whole hole": 538.62}}, {"O": "atom 80", "neighbours_(and_how_many_O_each_metal_has)": "In at 2.11 Å (5 O), In at 2.15 Å (5 O), In at 2.18 Å (6 O), In at 2.35 Å (6 O)", "initial-state_shift_in_r²SCAN_eV": -0.4, "cross-section_in_Mb_at_every_0.5_eV_from_528_eV": {"r²SCAN, whole hole": "0.00 0.00 0.00 0.00 0.02 0.07 0.18 0.37 0.64 0.86 0.88 0.80 0.68 0.59 0.63 0.61 0.52 0.45 0.41 0.43 0.51 0.61 0.67 0.68 0.75 0.81 0.71 0.56 0.54 0.56 0.53 0.47 0.42 0.43 0.44 0.41 0.37 0.35 0.35 0.34 0.30"}, "peaks_in_eV_(and_Mb)": {"r²SCAN, whole hole": "532.8 (0.89), 535.2 (0.64), 540.5 (0.81)", "r²SCAN, half a hole": "533.2 (0.94), 540.3 (1.01)", "LAK, whole hole": "532.7 (0.82), 540.6 (0.78)"}, "edge_eV": {"r²SCAN, whole hole": 531.2, "r²SCAN, half a hole": 531.06, "LAK, whole hole": 531.16}, "mean_energy_eV": {"r²SCAN, whole hole": 538.71, "r²SCAN, half a hole": 538.81, "LAK, whole hole": 538.72}}, {"O": "atom 137", "neighbours_(and_how_many_O_each_metal_has)": "Ga at 1.88 Å (4 O), In at 2.14 Å (5 O), In at 2.40 Å (6 O)", "initial-state_shift_in_r²SCAN_eV": 0.11, "cross-section_in_Mb_at_every_0.5_eV_from_528_eV": {"r²SCAN, whole hole": "0.00 0.00 0.00 0.00 0.01 0.03 0.11 0.25 0.42 0.59 0.82 1.08 1.17 1.03 0.87 0.77 0.69 0.69 0.70 0.67 0.63 0.56 0.54 0.51 0.45 0.40 0.36 0.36 0.35 0.30 0.26 0.26 0.26 0.28 0.32 0.34 0.35 0.39 0.45 0.49 0.48"}, "peaks_in_eV_(and_Mb)": {"r²SCAN, whole hole": "533.9 (1.17)", "r²SCAN, half a hole": "533.7 (1.12)", "LAK, whole hole": "533.8 (1.19)"}, "edge_eV": {"r²SCAN, whole hole": 531.5, "r²SCAN, half a hole": 531.49, "LAK, whole hole": 531.41}, "mean_energy_eV": {"r²SCAN, whole hole": 538.18, "r²SCAN, half a hole": 538.3, "LAK, whole hole": 538.17}}, {"O": "atom 155", "neighbours_(and_how_many_O_each_metal_has)": "In at 2.19 Å (6 O), In at 2.20 Å (5 O), In at 2.25 Å (6 O)", "initial-state_shift_in_r²SCAN_eV": 0.0, "cross-section_in_Mb_at_every_0.5_eV_from_528_eV": {"r²SCAN, whole hole": "0.00 0.00 0.00 0.00 0.02 0.08 0.22 0.52 0.90 1.25 1.31 1.01 0.72 0.55 0.50 0.54 0.62 0.60 0.53 0.52 0.54 0.49 0.48 0.51 0.46 0.35 0.27 0.24 0.23 0.23 0.26 0.25 0.26 0.28 0.31 0.34 0.39 0.45 0.52 0.58 0.58"}, "peaks_in_eV_(and_Mb)": {"r²SCAN, whole hole": "532.8 (1.34), 536.1 (0.62)", "r²SCAN, half a hole": "533.0 (1.51), 535.9 (0.80), 539.2 (0.71)", "LAK, whole hole": "532.8 (1.35), 536.0 (0.60)"}, "edge_eV": {"r²SCAN, whole hole": 531.06, "r²SCAN, half a hole": 530.88, "LAK, whole hole": 531.05}, "mean_energy_eV": {"r²SCAN, whole hole": 537.91, "r²SCAN, half a hole": 537.79, "LAK, whole hole": 537.9}}, {"O": "atom 115", "neighbours_(and_how_many_O_each_metal_has)": "In at 2.11 Å (5 O), In at 2.25 Å (6 O), In at 2.25 Å (5 O), In at 2.30 Å (5 O)", "initial-state_shift_in_r²SCAN_eV": 0.42, "cross-section_in_Mb_at_every_0.5_eV_from_528_eV": {"r²SCAN, whole hole": "0.00 0.00 0.00 0.00 0.01 0.03 0.12 0.33 0.68 1.05 1.22 1.01 0.65 0.44 0.46 0.55 0.57 0.59 0.64 0.77 0.84 0.75 0.59 0.55 0.59 0.59 0.53 0.44 0.36 0.31 0.28 0.28 0.29 0.30 0.29 0.30 0.32 0.32 0.31 0.32 0.33"}, "peaks_in_eV_(and_Mb)": {"r²SCAN, whole hole": "533.0 (1.22), 537.9 (0.84), 540.2 (0.59)", "r²SCAN, half a hole": "533.1 (1.32), 537.8 (1.03)", "LAK, whole hole": "532.9 (1.16), 537.9 (0.78), 540.3 (0.57)"}, "edge_eV": {"r²SCAN, whole hole": 531.34, "r²SCAN, half a hole": 531.18, "LAK, whole hole": 531.26}, "mean_energy_eV": {"r²SCAN, whole hole": 538.02, "r²SCAN, half a hole": 538.08, "LAK, whole hole": 537.99}}], "mean_spectrum_of_those_atoms": {"cross-section_in_Mb_at_every_0.5_eV_from_528_eV": {"r²SCAN, whole hole": "0.00 0.00 0.00 0.00 0.02 0.06 0.17 0.37 0.63 0.85 0.92 0.83 0.70 0.62 0.63 0.64 0.63 0.62 0.61 0.64 0.67 0.65 0.61 0.59 0.58 0.57 0.52 0.46 0.43 0.40 0.37 0.36 0.36 0.36 0.36 0.35 0.34 0.35 0.36 0.37 0.37", "r²SCAN, half a hole": "0.00 0.00 0.01 0.02 0.05 0.12 0.22 0.39 0.61 0.87 1.01 0.95 0.78 0.70 0.72 0.73 0.72 0.71 0.72 0.79 0.80 0.76 0.75 0.74 0.74 0.71 0.64 0.58 0.54 0.50 0.46 0.44 0.44 0.43 0.42 0.40 0.39 0.40 0.40 0.41 0.40", "LAK, whole hole": "0.00 0.00 0.00 0.01 0.02 0.08 0.19 0.39 0.64 0.82 0.88 0.81 0.70 0.63 0.63 0.62 0.60 0.58 0.58 0.60 0.64 0.62 0.58 0.56 0.56 0.55 0.51 0.46 0.43 0.40 0.37 0.36 0.36 0.36 0.35 0.35 0.34 0.35 0.36 0.37 0.36"}, "peaks_in_eV_(and_Mb)": {"r²SCAN, whole hole": "532.9 (0.92), 535.4 (0.65), 538.0 (0.67)", "r²SCAN, half a hole": "533.1 (1.01), 537.8 (0.81)", "LAK, whole hole": "532.9 (0.88), 538.1 (0.64)"}, "edge_eV": {"r²SCAN, whole hole": 531.23, "r²SCAN, half a hole": 531.09, "LAK, whole hole": 531.18}, "mean_energy_eV": {"r²SCAN, whole hole": 538.36, "r²SCAN, half a hole": 538.45, "LAK, whole hole": 538.35}}, "run_times": ["r²SCAN ground state, with core levels and field gradients, in VASP (177 atoms): 661 s on 16 vCPUs (Intel Xeon).", "r²SCAN single point with a core hole, and its absorption at that density, in VASP, 8 runs (177 atoms): 2,078 to 3,591 s each on 16 vCPUs (AMD EPYC, Intel Xeon).", "r²SCAN single point with half a core hole, and its absorption at that density, in VASP, 8 runs (177 atoms): 1,821 to 3,503 s each on 16 vCPUs (AMD EPYC, Intel Xeon).", "LAK single point with a core hole, and its absorption at that density, in VASP, 8 runs (177 atoms): 2,368 to 3,416 s each on 16 vCPUs (AMD EPYC, Intel Xeon).", "LAK ground state, with core levels and field gradients, in VASP (177 atoms): 1,038 s on 16 vCPUs (AMD EPYC)."]}